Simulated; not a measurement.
{"formula": "Sr2NiPd4Ga3", "space_group": "P-4m2", "property": "orbital make-up of the electronic states", "method": {"name": "r²SCAN, with Löwdin's projections of the states", "program": "our DFT code", "known_error": "In our tests on 61 crystals, our DFT code and VASP agreed within 0.05 eV on a centre and 1 point on a share nine times in ten, but another choice of orbitals often changes a share by 10 to 60% of itself, and typically moves a centre by 0.1 eV, or by 0.3 for an early metal's d and 0.7 for a metal's p."}, "notes": ["Our DFT code projects the states on free atoms' orbitals, made orthogonal by Löwdin's method, and our own script averages over energy, so counts and shares are approximate.", "A shell's centre is the mean energy of the middle 80% of its filled states, over all its element's atoms, and its marks are the means around their 10% and 90% points. Its count includes its share of the bonds, so a formally empty shell has one too.", "Energies are from the Fermi level, and states are counted down to −12 eV, or −17 for Ga 4s and Ga 4p. A shell may have gaps between its marks, so its centre is a mean and needn't be a level. Weight in a distant band can pull a mark far out, and the centre too.", "Densities of states are of both spins, and are converged to about 5%, except beside narrow peaks and in dips. Those at the Fermi level are averaged over about 0.1 eV, so beside a steep edge they take in its tail.", "The rest of the states lies in shells that aren't named, such as most elements' outer s, or in no orbital, as between the atoms. Most metals' empty p shells aren't projected on, so their neighbours' counts and shares take in part of that weight.", "The empty d shell of Sr is projected on for the shares, and not for the counts.", "The d shell of Sr is wide enough to take in part of the neighbours' states, so its weight at the Fermi level can be too high."], "values": {"filled_shells": {"Ni 3d": {"electrons_per_atom": 9.0, "centre_eV": -1.09, "lower_mark_eV": -2.9, "upper_mark_eV": -0.4}, "Pd 4d": {"electrons_per_atom": 9.4, "centre_eV": -3.43, "lower_mark_eV": -4.6, "upper_mark_eV": -2.2}, "Ga 4s": {"electrons_per_atom": 1.4, "centre_eV": -6.58, "lower_mark_eV": -8.0, "upper_mark_eV": -1.6}, "Ga 4p": {"electrons_per_atom": 2.3, "centre_eV": -2.8, "lower_mark_eV": -4.8, "upper_mark_eV": -0.4}}, "states_at_the_fermi_level_per_eV_per_atom": 0.59, "mean_states_per_eV_per_atom_in_ranges_from_the_fermi_level": {"−1.5 to 0 eV": 0.84, "−0.3 to 0 eV": 0.5, "0 to 0.3 eV": 0.63, "0 to 1.5 eV": 0.51}, "shares_at_the_fermi_level_percent": {"Ga 4p": 32, "Ni 3d": 20, "Pd 4d": 20, "Sr 4d": 16, "Ga 4s": 3, "the rest": 9}, "states_at_the_fermi_level_per_eV_per_atom_of_its_element": {"Sr 4d": 0.46, "Ni 3d": 1.2, "Pd 4d": 0.3, "Ga 4s": 0.055, "Ga 4p": 0.62}}, "structure": {"cell": {"a": 4.287, "c": 10.482}, "sites": [["Sr", "2g", 0, 0.5, 0.2416], ["Ni", "1a", 0, 0, 0], ["Pd", "1c", 0.5, 0.5, 0.5], ["Pd", "1d", 0, 0, 0.5], ["Pd", "2g", 0, 0.5, 0.8687], ["Ga", "1b", 0.5, 0.5, 0], ["Ga", "2g", 0, 0.5, 0.6276]], "relaxed_in": "r²SCAN", "starting_structure": "a calculated one from the Alexandria database"}, "ground_state": {"method": "r²SCAN", "program": "our DFT code", "energy_above_hull_meV_per_atom": 104, "magnetic_order": "none"}, "notes_on_the_results": {"notes": ["Within 1.5 eV of the Fermi level the density of states, per eV and atom and averaged over about 0.1 eV, is highest (1.39) at −1.00 eV. It stays above half of that from −1.28 to −0.38 eV. Within 1.5 eV of the Fermi level it is lowest (0.45) at +0.75 eV."]}, "run_times": {"this_property": ["Our DFT code, r²SCAN single point with density of states, 2 runs (10 atoms, 256 k-points, 1,575-point k-mesh for the density of states): 22 to 65 s each on 16 vCPUs.", "Of these, the runs added for the analysis of the shells (methods run: r²SCAN) used 5.9 vCPU-minutes.", "Of these, the runs added for the analysis of the Fermi level (methods run: r²SCAN) used 17 vCPU-minutes.", "A calculation may also rest on runs that weren't added for it."]}}